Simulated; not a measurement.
{"formula": "LuCr2Si2", "space_group": "I4/mmm", "property": "plasma frequency and Fermi velocity", "method": {"name": "r²SCAN", "program": "The DFT code and BoltzTraP2 26.3.1", "known_error": "In our tests on 28 metals, its plasma frequencies missed the measured ones by 13% in the median and were mostly too high, most of all in the magnets Fe and FeSn, at 1.7 and 2.6 times the measured."}, "notes": ["BoltzTraP2 interpolated the bands from 264 irreducible k-points. The sums over the Fermi surface are at 300 K, without spin–orbit coupling. The plasma frequency is Drude's, unscreened. All electrons are taken to have one mean free path λ, which isn't calculated. Correlations that make electrons heavier are left out.", "These are the figures of the magnetic order that is given, and can change much with that order.", "The remaining notes are on the crystal's structure and ground state.", "r²SCAN can give a metal moments that are too large, or that the real one lacks, and can choose the wrong order.", "r²SCAN's large moments on Cr made several metals' volumes over 5% too large in our tests."], "structure": {"cell": {"a": 3.907, "c": 10.648}, "sites": [["Lu", "2a", 0, 0, 0], ["Cr", "4d", 0, 0.5, 0.25], ["Si", "4e", 0, 0, 0.3899]], "relaxed_in": "r²SCAN", "starting_structure": "a calculated one from the Materials Project"}, "values": {"plasma_frequency_eV": 3.12, "rms_fermi_velocity_1e5_m_per_s": 3.68, "resistivity_times_mean_free_path_1e-16_ohm_m2": 20.5, "lowest_plasma_frequency_eV": 2.66, "highest_plasma_frequency_eV": 3.33, "resistivity_times_mean_free_path_along_best_axis_1e-16_ohm_m2": 18.5, "resistivity_times_mean_free_path_along_worst_axis_1e-16_ohm_m2": 26.0}, "ground_state": {"method": "r²SCAN", "program": "dft", "energy_above_hull_meV_per_atom": 0, "magnetic_order": "antiferromagnetic"}, "notes_on_the_results": {"notes": ["The plasma frequency is 3.33 eV in the ab plane and 2.66 along c, with a root mean square of 3.12. On their own k-mesh, these sums have 0.45 states per eV and atom at the Fermi level.", "The resistivity times λ is 18.5 × 10⁻¹⁶ Ω m² in the ab plane and 26.0 along c, with a harmonic mean of 20.5."]}, "run_times": {"this_property": ["r²SCAN single point with band energies (5 atoms, 1,125 k-points, bands at 89 k-points, spin-polarised): 30 s on 4 vCPUs (AMD EPYC).", "r²SCAN single point with band energies, 2 runs (5 atoms, 1,125 k-points, spin-polarised): 19 s (bands at 264 k-points) and 22 s (bands at 320 k-points) on 16 vCPUs (AMD EPYC).", "BoltzTraP2, band interpolation and Boltzmann transport, 2 runs (5 atoms, 4 bands): 4 s (89 irreducible k-points) and 4 s (264 irreducible k-points) on 4 vCPUs (Intel Xeon).", "Together these used 13 vCPU-minutes."]}}